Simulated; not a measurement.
{"step": "SiH3CH3* → CH3* + SiH3*", "covered_by": "CO*, 4 in the cell, or 3.0 a nm²", "face": "Mo₃Si(110)", "about": "Part of a network of reactions for the thermal atomic layer deposition of Mo3Si on itself. The slab was cut from the crystal at rev-vdW-DF2's lattice (a = 4.891 Å), and is 6.7 Å thick, with its lowest 44% of atoms held and Si outermost. In rev-vdW-DF2 it had the lowest surface energy of 15 endings of 5 low-index faces that aren't polar, each in its smallest cell, at chemical potentials midway between those of the film's equilibria with its two neighbouring solids. In rev-vdW-DF2's tests of this slab with Cl, CO and an adatom, a finer k-mesh than the energies' moved an energy of adsorption by up to 0.008 eV (0.5%), a wider cell (where the site was the same) by 0.005 eV (0.3%), and more held layers by 0.05 eV (3.1%), where the percentages are of those energies' mean size.", "method": "Plane-wave PAW DFT in our DFT code. rev-vdW-DF2 made the structures and vibrations, from starts that learned potentials proposed, and r²SCAN+rVV10, optB88-vdW and RPBE are single points on those structures. optB88-vdW is close kin to rev-vdW-DF2, so their agreement shows little. RPBE has no dispersion, so it binds large fragments too weakly, to the slab and to each other. A star marks what is adsorbed. Energies are electronic, with no zero-point energy unless they say so. PET-MAD ran with D3 dispersion. The slab is Mo48Si24, with its lowest 32 atoms held, in a cell of 1.35 nm² by 25 Å, with a dipole correction. Its k-mesh is 2×2 shifted for structures and 3×3 shifted for energies, which are extrapolated from a Gaussian smearing of 0.2 eV. Each energy had a search for lower electronic states. rev-vdW-DF2's also tested for a magnet, and the other methods have spin only where it found one. In a bond or a structure the slab's atoms are marked (s) and the layer's (l), and z is from the slab's highest atom under the layer alone. Atoms count as bonded within 1.22 times the sum of their covalent radii plus 0.1 Å, and hollows of different stacking aren't told apart. Wavenumbers are with the slab held still, so by the reduced mass the stretch of a bond to one of its atoms is too low, by up to about half where that atom is much the lighter. The layer is held still too, so the stretch of a heavy atom's bond to one of its light atoms can be several times too low. The layer's copies are spectators, and whatever the equation names is added to them. Every structure has that same count, which stay whole on the slab but are arranged anew, and its energy is taken against the layer alone, as its own search arranged it, which needn't be the lowest way. What is added can squeeze the spectators into the rest of a small cell, which can cost more than on a wide face at this coverage. Only a metal atom that is added, bare or in a complex, may bond to spectators, and not if one of its ligands is their like. Any other bond to one counts as another species, and so as another step. Whether such a layer would form, or last at a process's temperature, isn't tested here. Each reactant and product is at its lowest found, in a cell of its own with the whole layer. But SiH3CH3* was sought by landing the free molecule, so a lower form may lie behind a barrier. A path may pass through such a form, and the values still count from the given one.", "the_layer_alone_in_rev-vdW-DF2": {"copies_by_their_bonds": {"C to 1 Mo": 4}}, "search": "The learned potential PET-MAD began 18 scans and 40 guesses with the bonds half made, tried tops in 112 further arrangements of the spectators, and refined the lowest. DFT tried 2 of its lowest paths, and a lower one may exist. Moves between sites, of the spectators too, are taken to be faster than the step.", "known_errors": ["Against 15 barriers of small molecules on Ru, Rh, Ir and NiAl, derived from measurements (three are those of functionals that match molecular beams, one of them RPBE), the mean absolute error was 0.41 eV (46% of the mean size) in rev-vdW-DF2, 0.50 (55%) in r²SCAN+rVV10, 0.35 (39%) in optB88-vdW and 0.16 (18%) in RPBE. On average rev-vdW-DF2 put the 7 from the gas 0.56 eV (77%) too low, the 5 splittings on the surface 0.29 eV (31%) too low and the 3 recombinations 0.28 eV (22%) too high. In rev-vdW-DF2, 29 differences between them of over 0.2 eV (0.87 on average) were 58% off, and 86% had the right sign. So rev-vdW-DF2 missed our pass mark (0.2 eV and 25%, with differences under 50% off and 85% right in sign). RPBE met it. Trends between faces are barely tested. No measured case had a halogen, a precursor or a large ligand, or was on Mo or a silicide.", "That check is of clean faces. Among spectators only two values were checked, water's binding among O on Ru and CO's barrier to burning among O on Rh (with 0.44 of a layer, against the measured 0.5), and the mean absolute error was 0.18 eV (20% of the mean size) in rev-vdW-DF2, 0.33 (37%) in r²SCAN+rVV10, 0.18 (21%) in optB88-vdW and 0.27 (30%) in RPBE. These are too few for a pass.", "A lower arrangement may exist. A fragment that is no step's reactant has seldom had such a start.", "Of 161 random states and tops on covered faces, a search twice as long from another seed found one lower by over 0.1 eV for 29 (18%), by 1.12 eV at most, and only a higher one for 25. It found one for 1 of the 2 that had none.", "In 14 random cases with no spin in the narrower cells, VASP's r²SCAN+rVV10 gave the saddles' heights over their two ends within 0.008 eV of this program's on average (1.0% of their mean size), and 0.04 eV at worst."], "outcome": "The top is a saddle that was converged on DFT's forces, with a negative curvature along its mode. DFT relaxations from its two sides gave the structures before and after it. Those could stop at 0.05 eV/Å, so either may be a shelf and no true minimum.", "top_above_the_reactants_eV": {"covered": {"rev-vdW-DF2": 0.87, "r²SCAN+rVV10": 0.87, "optB88-vdW": 0.95, "RPBE": 0.97, "range": "0.10 eV, 11% of their mean size (0.08 eV without RPBE)"}, "clean": {"rev-vdW-DF2": 0.89, "r²SCAN+rVV10": 0.88, "optB88-vdW": 0.96, "RPBE": 0.99}}, "top_above_the_free_molecule_eV": {"covered": {"rev-vdW-DF2": -0.53, "r²SCAN+rVV10": -0.64, "optB88-vdW": -0.33, "RPBE": 0.27, "range": "0.91 eV, 206% of their mean size (0.31 eV without RPBE)", "signs": "differ, but only by RPBE's"}, "clean": {"rev-vdW-DF2": -0.54, "r²SCAN+rVV10": -0.66, "optB88-vdW": -0.34, "RPBE": 0.24}}, "top_above_the_products_eV": {"covered": {"rev-vdW-DF2": 0.78, "r²SCAN+rVV10": 0.82, "optB88-vdW": 0.81, "RPBE": 0.75, "range": "0.07 eV, 9% of their mean size (0.04 eV without RPBE)"}, "clean": {"rev-vdW-DF2": 0.71, "r²SCAN+rVV10": 0.72, "optB88-vdW": 0.74, "RPBE": 0.76}}, "reaction_energy_eV": {"covered": {"rev-vdW-DF2": 0.09, "r²SCAN+rVV10": 0.05, "optB88-vdW": 0.14, "RPBE": 0.22, "range": "0.17 eV, 136% of their mean size (0.09 eV without RPBE)", "signs": "agree"}, "clean": {"rev-vdW-DF2": 0.18, "r²SCAN+rVV10": 0.16, "optB88-vdW": 0.22, "RPBE": 0.23}}, "rise_of_the_top_from_the_clean_face_eV": {"rev-vdW-DF2": 0.01, "r²SCAN+rVV10": 0.02, "optB88-vdW": 0.0, "RPBE": 0.03, "range": "0.03 eV, of values near zero (0.02 eV without RPBE)", "signs": "too near zero to tell"}, "entrance": "PET-MAD pressed the molecule through the layer onto the slab and lifted it off in several ways, and DFT relaxed only the highest point of the lowest one or two, with the height of its centre held and springs that keep its bonds from stretching far, which can raise it. A point whose layer then moved by over 0.8 Å is passed over, so the easiest way in may be lower. It lay 3.6 Å from the slab, and at -0.14 eV against the free molecule in rev-vdW-DF2. So no clear barrier over the gas was seen, but the potential may hide one further in.", "rates": {"about": "By transition-state theory, at kT/h over the highest in free energy of the top and the two sides, with no tunnelling, diffusion or count of equivalent paths. Where two fragments meet, a constant is per site, and is to be multiplied by both coverages. The adsorbate's atoms vibrate harmonically on a rigid slab, with imaginary modes and those under 50 cm⁻¹ raised to that, which understates the entropy of what is loosely bound. They leave out the layer's own vibrations and the entropy of its arrangements.", "°C": [200, 300, 400], "forward": {"rev-vdW-DF2_zero_point_change_to_the_top_eV": -0.05, "rev-vdW-DF2_prefactor_over_the_top_at_300_°C_per_s": "1.8e+12", "log10_rate_constant_per_s": {"rev-vdW-DF2": [3.4, 5.0, 6.1], "r²SCAN+rVV10": [3.5, 5.0, 6.1], "optB88-vdW": [2.7, 4.4, 5.6], "RPBE": [2.4, 4.1, 5.4], "range": [1.1, 0.9, 0.7], "range_without_RPBE": [0.8, 0.6, 0.5]}}, "backward": {"rev-vdW-DF2_zero_point_change_to_the_top_eV": -0.01, "rev-vdW-DF2_prefactor_over_the_top_at_300_°C_per_s": "1.9e+12", "log10_rate_constant_per_s": {"rev-vdW-DF2": [4.0, 5.5, 6.5], "r²SCAN+rVV10": [3.6, 5.1, 6.2], "optB88-vdW": [3.8, 5.2, 6.3], "RPBE": [4.3, 5.7, 6.7], "range": [0.7, 0.6, 0.5], "range_without_RPBE": [0.4, 0.4, 0.3]}}, "from_the_gas": {"about": "Of an ideal gas that is trapped at every collision, and then either leaves or takes this step, on 15 sites a nm². It assumes a free way to where the path begins, which may be a ready hole in the layer, so the real chance may be orders of magnitude lower.", "collisions_per_site_and_s_at_10_Pa": [12000.0, 11000.0, 10000.0], "log10_chance_per_collision_if_the_way_in_is_free": {"rev-vdW-DF2": [0.0, -0.2, -0.6], "r²SCAN+rVV10": [0.0, 0.0, -0.2], "optB88-vdW": [-1.1, -1.6, -2.0], "RPBE": [-7.4, -6.9, -6.5], "range": [7.4, 6.9, 6.3], "range_without_RPBE": [1.1, 1.6, 1.8]}}}, "in_rev-vdW-DF2": {"apart": {"SiH3CH3*": "Si to 2 Mo and 2 Si; H to 1 Mo (×2)", "CH3*": "C to 1 Si", "SiH3*": "Si to 2 Mo and 2 Si; H to 1 Mo (×2)"}, "along_the_path": {"before": {"eV_against_the_top_on_the_structures_mesh": -0.85, "parting_C1–Si5_Å": 1.89, "bonded": "Si to 2 Mo and 2 Si; H to 1 Mo (×2)"}, "top": {"eV_against_the_top_on_the_structures_mesh": 0.0, "parting_C1–Si5_Å": 2.25, "bonded": "C to 1 Si; Si to 2 Mo and 2 Si; H to 1 Mo (×2)"}, "after": {"eV_against_the_top_on_the_structures_mesh": -0.55, "parting_C1–Si5_Å": 3.2, "bonded": "C to 1 Si; Si to 2 Mo and 2 Si; H to 1 Mo (×2)"}}, "at_the_top": {"bonds_to_the_slab_Å": {"C1–Si(s)": [2.15], "Si5–Si(s)": [2.46, 2.7], "Si5–Mo(s)": [2.51, 2.52], "H6–Mo(s)": [1.81], "H7–Mo(s)": [1.82]}, "own_bonds_Å": {"C1–H2": 1.1, "C1–H3": 1.1, "C1–H4": 1.11, "C1–Si5": 2.25, "Si5–H6": 1.72, "Si5–H7": 1.72, "Si5–H8": 1.49}, "bader_charge_e": -0.55, "bader_charges_e": {"C1": -0.71, "H2": 0.04, "H3": 0.04, "H4": 0.07, "Si5": 1.59, "H6": -0.49, "H7": -0.49, "H8": -0.6}, "work_function_eV": {"the_layer_alone": 5.27, "with_it": 4.91}, "wavenumbers_cm-1": "282i 134 160 171 209 335 371 554 581 615 664 712 715 1039 1093 1196 1370 1382 1541 1581 2169 2905 2955 3021", "to_the_nearest_spectators_Å": ["H4–C(l) 3.15", "Si5–C(l) 3.89", "H7–C(l) 4.61"], "structure_Å": "C1 0.00 0.00 2.21; H2 0.28 -0.91 2.77; H3 -0.58 0.70 2.84; H4 0.94 0.55 2.02; Si5 -2.00 -0.72 1.48; H6 -2.60 0.88 1.28; H7 -1.47 -2.35 1.37; H8 -2.52 -0.82 2.87; Si(s) -0.07 -0.15 0.07; Mo(s) -1.68 -2.31 -0.43; Mo(s) -2.52 0.72 -0.52; Si(s) -4.12 -1.50 0.00; C(l) 2.40 3.31 1.61; C(l) -5.66 0.61 1.60; C(l) 2.25 -5.07 1.60"}}, "run_times": ["a search for a fragment's layers with the learned potential PET-MAD (112 atoms): 2,717 s on 16 vCPUs (AMD EPYC).", "anneals by molecular dynamics, and relaxations with a learned potential, and not DFT (80 atoms): 145 s on one shared H100.", "relaxations with a learned potential, and not DFT (80 atoms): 2 s on one shared H100.", "rev-vdW-DF2 relaxation of a slab in our DFT code, 5 runs (80 atoms): 51 to 157 s each on 16 vCPUs (AMD EPYC).", "rev-vdW-DF2 single point on a slab in our DFT code, with a search for lower electronic states, 4 runs (80 to 88 atoms): 67 to 487 s each on 16 vCPUs (AMD EPYC, Intel Xeon).", "a search for a fragment's poses with the learned potential PET-MAD (80 atoms): 609 s on 16 vCPUs (AMD EPYC).", "a search for a step's saddles with the learned potential PET-MAD, 2 runs (80 to 88 atoms): 945 to 1,218 s each on 16 vCPUs (AMD EPYC).", "a search for a fragment's poses among spectators with the learned potential PET-MAD (88 atoms): 401 s on 16 vCPUs (AMD EPYC).", "rev-vdW-DF2 search for a saddle and its ends in our DFT code, with the learned potential PET-MAD choosing the steps (88 atoms): 849 s on 16 vCPUs (Intel Xeon).", "r²SCAN+rVV10 single point on a slab in our DFT code, with a search for lower electronic states, 2 runs (80 to 88 atoms): 138 to 425 s each on 16 vCPUs (AMD EPYC, Intel Xeon).", "optB88-vdW single point on a slab in our DFT code, with a search for lower electronic states, 2 runs (80 to 88 atoms): 58 to 127 s each on 16 vCPUs (AMD EPYC, Intel Xeon).", "RPBE single point on a slab in our DFT code, with a search for lower electronic states, 2 runs (80 to 88 atoms): 67 to 146 s each on 16 vCPUs (Intel Xeon).", "rev-vdW-DF2 force constants of an adsorbate by finite differences in our DFT code, 2 runs (88 atoms): 404 to 465 s each on 16 vCPUs (AMD EPYC)."]}